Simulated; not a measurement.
{"reaction": "GeH3(NCO) → GeH3 + NCO", "what": "Loss of NCO from (isocyanato)germane as a radical, in the gas", "ligands": {"NCO": "isocyanato"}, "about": "Each species is calculated as one uncharged molecule in vacuum, in its lowest form found, whatever its form in a real solid, liquid or vapour. Molecules are chosen to fill series, and some have never been made.", "series": ["Loss of NCO from MH3(NCO) as a radical, in the gas", "Loss of X from GeH3X as a radical, in the gas", "Loss of NCO from Ge(NCO)Z3 as a radical, in the gas"], "method": {"program": "The DFT code, in Gaussian basis sets, with all electrons and scalar relativity (X2C).", "structures": "Shapes, conformers and spins were searched with the learned potential OrbMol-v2. The lowest few of each spin were then relaxed in PBE0-D3(BJ), which also gave the harmonic vibrations. That used x2c-TZVPPall on C and H, and the energies' basis on other atoms.", "energies": "Single points on those structures, each with a search for lower electronic states, in x2c-TZVPPall (quadruple zeta from K on) with added diffuse functions, and with no counterpoise correction. Open shells are unrestricted, and so is a singlet where that lowers it. Each species has the spin that is lowest in ωB97M-V, which is the main method. ωB97M(2) is a double hybrid.", "CCSD(T)": "On restricted Hartree–Fock orbitals, in x2c-TZVPPall, plus MP2's change on going to x2c-QZVPPall with added diffuse functions. Hf to Hg instead have cc-pwCVTZ-PP and cc-pwCVQZ-PP, with core potentials. The valence is correlated, with any shells just under it, and the rest is frozen. It isn't extrapolated to a complete basis.", "thermal_terms": "An ideal gas at 1 bar, of rigid rotors with PBE0-D3(BJ)'s unscaled harmonic vibrations. The entropy of modes under about 100 cm⁻¹ is damped by Grimme's formula. Only one conformer counts, so entropies and free energies of floppy molecules are rough. All the methods share these terms, and the spin–orbit shift.", "charges_and_bond_orders": "Intrinsic charges and spin populations come from the DFT code's own form of intrinsic atomic orbitals, and bond orders are Wiberg–Mayer indices in similar orbitals.", "spin_orbit_coupling": "Only degenerate radicals' first-order lowering is counted, from their PBE0 orbitals, or for a free atom from the DFT code's built-in PBE atom."}, "check_against_measurements": "This reaction counts as unchecked, as the check had too few cases like it. On 36 measured main-group bond enthalpies (nearly all to H, halogens or alkyls, and none of them to Ga or In), ωB97M-V is off by a mean of 10 kJ/mol (3.1%), and passes the marks that were set beforehand.", "check_of_the_search": "Of 139 random reactions that were searched again, with 2.5 times the effort and other random starts, 0 of 263 species and 2 of 32 saddles came out over 4 kJ/mol lower. The largest fall in a barrier was 41 kJ/mol (13%). The reaction enthalpies moved by a mean of 0.1 kJ/mol (0.04%). That leaves out 1 whose repeat hadn't ended.", "products_less_reactants": {"enthalpy_at_298_K_kJ_per_mol": {"ωB97M-V": 401.3, "PBE0-D3(BJ)": 400.5, "r²SCAN-D4": 388.4, "ωB97M(2)": 412.6, "CCSD(T)": 406.1}, "agreement": "The 5 values agree on its sign. They span 24 kJ/mol, or 6% of ωB97M-V's.", "its_parts_kJ_per_mol": {"ωB97M-V electronic energy": 415.5, "spin–orbit shift": -0.5, "PBE0-D3(BJ) zero-point energy": -17.5, "heating to 298 K": 3.8}, "PBE0-D3(BJ)_entropy_at_298_K_J_per_mol_K": 143, "ωB97M-V_Gibbs_energy_at_1_bar_kJ_per_mol": {"298 K": 359, "500 K": 328, "700 K": 297}, "D3(BJ)_dispersion's_part_of_PBE0's_value_kJ_per_mol": 5.0}, "the_broken_bond_in_PBE0-D3(BJ)": {"ligand": "NCO", "distances_Å": {"Ge–N": 1.831}, "bond_order": 0.8, "relaxed_force_constant_N_per_m": 305, "ligand's_intrinsic_charge_e": -0.44, "ligand's_Bader_charge_e": -0.66, "electronic_energy_to_part_the_unrelaxed_fragments_kJ_per_mol": 417, "their_relaxation_afterwards_kJ_per_mol": {"the rest": 0, "the ligand": -3}}, "ceilings_on_the_rate": {"method": "A rough ceiling, as no path was searched: the equilibrium constant, times the rate at which the two products would rejoin if every collision of hard spheres 5 Å across did so, and at most kT/h. A barrier to rejoining, a change of spin or the need to line up makes the real rate lower, perhaps by powers of ten. It's the forward rate alone, in the high-pressure limit, so a small molecule at a reactor's pressure can be far slower, and a surface far faster. The rates aren't checked against measurements, and an error of 10 kJ/mol changes one 8-fold at 300 °C. The methods share their entropies, whose error can be tenfold too, and isn't in the spread.", "200 °C": {"log10_of_the_rate_per_s": {"ωB97M-V": -26.8, "PBE0-D3(BJ)": -26.7, "r²SCAN-D4": -25.4, "ωB97M(2)": -28.0, "CCSD(T)": -27.3}, "spread_across_methods_in_powers_of_ten": 2.7, "in_ωB97M-V": {"set_by": "the products' parting", "ΔH_kJ_per_mol": 401, "log10_of_the_prefactor_of_exp(−ΔH/RT)_per_s": 17.5}}, "300 °C": {"log10_of_the_rate_per_s": {"ωB97M-V": -19.0, "PBE0-D3(BJ)": -19.0, "r²SCAN-D4": -17.9, "ωB97M(2)": -20.1, "CCSD(T)": -19.5}, "spread_across_methods_in_powers_of_ten": 2.2, "in_ωB97M-V": {"set_by": "the products' parting", "ΔH_kJ_per_mol": 401, "log10_of_the_prefactor_of_exp(−ΔH/RT)_per_s": 17.5}}, "400 °C": {"log10_of_the_rate_per_s": {"ωB97M-V": -13.6, "PBE0-D3(BJ)": -13.5, "r²SCAN-D4": -12.6, "ωB97M(2)": -14.5, "CCSD(T)": -14.0}, "spread_across_methods_in_powers_of_ten": 1.9, "in_ωB97M-V": {"set_by": "the products' parting", "ΔH_kJ_per_mol": 400, "log10_of_the_prefactor_of_exp(−ΔH/RT)_per_s": 17.5}}}, "species": [{"species": "GeH3(NCO)", "name": "(isocyanato)germane", "formula": "CH3GeNO", "spin": "singlet", "starts_relaxed": {"by the learned potential": 24, "by DFT, until clearly higher": 4}, "in_PBE0-D3(BJ)": {"bonds_to_the_centre": [{"ligand": "H", "count": 3, "distances_Å": {"Ge–H": 1.525}, "bond_order": 0.95, "relaxed_force_constant_N_per_m": 273, "ligand's_intrinsic_charge_e": -0.09}, {"ligand": "NCO", "count": 1, "distances_Å": {"Ge–N": 1.831}, "bond_order": 0.8, "relaxed_force_constant_N_per_m": 305, "ligand's_intrinsic_charge_e": -0.44}], "angles_degrees": {"H–Ge–H": [112], "H–Ge–N": [106, 108]}, "centre's_charge_e": {"intrinsic": 0.69, "Bader": 1.65}, "dipole_moment_D": 2.98, "highest_filled_level_eV": -8.4, "orbital_gap_eV": 7.87, "zero_point_energy_kJ_per_mol": 96.8, "entropy_at_298_K_J_per_mol_K": 318, "strongest_harmonic_infrared_bands_[cm⁻¹,km/mol]": [[495, 73], [863, 169], [2164, 95], [2187, 218], [2374, 1370]], "atoms_Å": "Ge 0.000 0.000 0.000; H -0.722 1.189 -0.626; H 0.314 0.236 1.470; H 1.247 -0.384 -0.783; O -3.274 -2.146 -0.730; C -2.217 -1.767 -0.413; N -1.115 -1.451 -0.063"}}, {"species": "GeH3", "name": "germanium trihydride", "formula": "H3Ge", "spin": "doublet", "⟨S²⟩_in_ωB97M-V": 0.751, "starts_relaxed": {"by the learned potential": 16, "by DFT, until clearly higher": 3}, "in_PBE0-D3(BJ)": {"bonds_to_the_centre": [{"ligand": "H", "count": 3, "distances_Å": {"Ge–H": 1.531}, "bond_order": 0.98, "relaxed_force_constant_N_per_m": 261, "ligand's_intrinsic_charge_e": -0.07}], "angles_degrees": {"H–Ge–H": [111]}, "centre's_charge_e": {"intrinsic": 0.21, "Bader": 0.98}, "centre's_intrinsic_spin_population": 0.97, "dipole_moment_D": 0.02, "highest_filled_level_eV": -6.28, "orbital_gap_eV": 3.5, "zero_point_energy_kJ_per_mol": 52.6, "entropy_at_298_K_J_per_mol_K": 230, "strongest_harmonic_infrared_bands_[cm⁻¹,km/mol]": [[697, 41], [858, 100], [2096, 14], [2142, 283]], "atoms_Å": "Ge 0.000 0.000 0.000; H -1.111 -0.764 -0.724; H 1.319 -0.076 -0.774; H -0.406 1.453 0.260"}}, {"species": "NCO", "name": "the neutral radical of the isocyanato ligand", "formula": "CNO", "smiles": "[N]=C=O", "spin": "doublet", "⟨S²⟩_in_ωB97M-V": 0.764}], "run_times": ["search over shapes, conformers and spins, with the learned potential OrbMol-v2, 3 runs (3 to 7 atoms): 10 to 37 s each on 4 vCPUs (AMD EPYC, Intel Xeon).", "PBE0-D3(BJ) relaxations and vibrations, in the DFT code, 3 runs (3 to 7 atoms): 29 to 207 s each on 4 vCPUs (AMD EPYC, Intel Xeon).", "single points in four functionals, with PBE0's charges and bond orders, in the DFT code, 3 runs (3 to 7 atoms): 13 to 53 s each on 4 vCPUs (AMD EPYC).", "CCSD(T) in a triple-zeta basis, and MP2 in a quadruple-zeta one, in the DFT code (7 atoms): 24 s on 8 vCPUs (AMD EPYC).", "CCSD(T) in a triple-zeta basis, and MP2 in a quadruple-zeta one, in the DFT code, 2 runs (3 to 4 atoms): 5 to 20 s each on 4 vCPUs (AMD EPYC).", "PBE0-D3(BJ) single points of the two unrelaxed fragments, in the DFT code (4 atoms): 6 s on 4 vCPUs (AMD EPYC)."]}